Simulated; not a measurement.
{"material": "amorphous Si₅₀La₂₁Ti₁₉Al₁₀ oxide", "nominal_atomic_percent": {"Al": 3.51, "La": 7.38, "O": 64.85, "Si": 17.57, "Ti": 6.68}, "how_its_cells_were_made": "The learned potential PET-MAD-S 1.6 cooled 6 melts of about 100 atoms (starting temperature 3800 to 4300 K) at 84 to 95 K/ps, with its pressure corrected to DFT's, to 45% of their starting temperature, and then to 300 K in a few ps. VASP, in r²SCAN+rVV10 without spin, then relaxed each glass's atoms and volume at 0 K. Springs kept the hot anions from pairing. So fast a quench leaves more disorder than a real glass has, and the composition may really crystallise or unmix.", "cell": "Number 1 of 6. One cell's values scatter about the glass's.", "atoms_in_the_cell": {"Al": 3, "La": 7, "O": 65, "Si": 18, "Ti": 7}, "structure": {"method": "A learned potential's quench, last relaxed in r²SCAN+rVV10 by our DFT code.", "cubic_cell_side_angstrom": 11.028, "positions_angstrom": {"Al": [[7.92, 9.55, 6.81], [9.62, 10.22, 2.72], [3.36, 0.56, 5.74]], "La": [[2.11, 5.53, 8.88], [8.26, 8.25, 0.37], [3.43, 7.13, 1.86], [2.97, 2.29, 2.53], [1.26, 2.85, 6.5], [6.72, 2.01, 3.13], [1.49, 6.5, 5.12]], "O": [[5.95, 3.72, 7.04], [8.93, 5.95, 8.97], [2.06, 8.07, 9.43], [0.23, 0.07, 5.32], [5.0, 1.13, 1.91], [11.0, 4.53, 1.39], [1.29, 6.39, 2.78], [6.19, 3.76, 0.87], [3.92, 9.17, 8.04], [9.12, 3.4, 8.2], [1.82, 9.1, 0.99], [3.77, 6.7, 4.16], [6.25, 7.64, 3.7], [9.29, 10.65, 1.04], [2.12, 0.71, 1.25], [3.46, 2.33, 5.82], [5.15, 7.94, 6.12], [5.63, 5.46, 5.25], [8.99, 0.38, 3.93], [6.47, 9.64, 7.69], [2.46, 3.2, 8.56], [7.69, 3.7, 4.97], [2.44, 0.87, 9.7], [10.48, 7.26, 1.08], [4.45, 7.56, 10.14], [8.52, 8.79, 2.76], [2.4, 4.06, 4.2], [10.63, 4.68, 5.28], [9.03, 10.92, 6.7], [8.85, 3.51, 2.66], [0.55, 6.74, 7.45], [2.79, 5.01, 6.57], [7.25, 1.49, 7.51], [10.32, 2.04, 0.84], [1.56, 6.39, 0.22], [4.96, 3.17, 3.88], [4.69, 1.76, 8.42], [2.24, 0.51, 7.09], [4.25, 9.14, 2.23], [3.78, 4.69, 1.45], [7.76, 1.79, 0.66], [7.79, 5.72, 6.6], [4.82, 5.1, 10.0], [0.28, 9.62, 7.61], [6.46, 6.79, 8.61], [6.64, 6.61, 0.24], [2.48, 0.26, 4.22], [11.01, 1.43, 8.04], [4.73, 10.57, 5.92], [6.65, 3.04, 9.5], [8.66, 8.04, 7.53], [0.26, 10.03, 3.02], [0.1, 4.59, 9.44], [9.07, 0.89, 9.69], [0.83, 10.26, 10.2], [3.62, 9.98, 10.61], [1.62, 8.8, 4.94], [3.92, 2.76, 10.75], [9.75, 2.11, 5.81], [0.02, 2.73, 3.38], [6.49, 10.35, 3.18], [7.75, 9.1, 5.2], [6.53, 9.67, 0.44], [8.7, 4.07, 10.71], [10.2, 8.3, 9.8]], "Si": [[2.15, 10.65, 0.11], [7.2, 8.99, 3.72], [10.31, 3.19, 1.99], [3.37, 2.13, 9.33], [1.22, 10.21, 4.3], [5.08, 9.38, 6.92], [5.2, 7.02, 4.81], [9.74, 0.52, 5.35], [7.91, 6.61, 7.92], [6.82, 4.6, 5.97], [6.11, 2.46, 8.09], [9.56, 4.48, 9.35], [3.54, 8.76, 9.53], [9.19, 1.02, 0.27], [4.68, 4.1, 0.29], [5.68, 6.51, 10.02], [7.36, 3.19, 10.93], [0.49, 6.05, 1.44]], "Ti": [[0.75, 8.24, 10.89], [3.86, 4.03, 5.14], [1.09, 0.06, 8.39], [5.35, 10.33, 1.62], [9.62, 3.52, 4.53], [10.59, 8.08, 8.04], [9.07, 1.59, 8.0]]}}, "density": {"method": "The volume that VASP's r²SCAN+rVV10 gave after the learned potential's quench.", "known_error": "It was 4% from the measured density (root mean square) in 45 oxide glasses and dense films.", "g_per_cm3": 3.63}, "thermal_conductivity": {"method": "Calculated by the harmonic theory of Allen and Feldman, in r²SCAN+rVV10 without spin, by our plane-wave PAW DFT code. That relaxed the cell's atoms again at its volume, to 0.003 eV/Å, and found its force constants by perturbation theory, at 500 eV and Γ. They were interpolated to 4×4×4 wavevectors, with the long-ranged forces of the Born charges. A mode's diffusivity sums its couplings to the others by the heat flux, and we gave that sum's delta function a Gaussian's standard deviation of 1.3 meV, which is four spacings of the lower half of the modes. The modes have Bose–Einstein statistics, and the structure is frozen at every temperature. Anharmonicity, the long free paths of sound waves, any electrons' heat and a film's interfaces are left out.", "known_error": "It usually reads low, and it failed its check on films. For about 55 bulk oxide glasses at room temperature, it gave a median 0.8 of the measured value, and 0.65 to 1.1 for eight in ten. About a quarter of those were measured as diffusivities, which we multiplied by our own heat capacities. For 19 oxide and nitride films the median was 0.8 too, but that range was 0.5 to 1.6, and it predicted the changes between one laboratory's films no better than assuming none. In–Zn and In–Ga–Zn oxides read 0.45 to 0.75, and no oxide of Hf or Zr could be checked. Other temperatures are nearly unchecked, and the cold values can be much lower still, as Si₃N₄'s was at 100 K.", "at_300_k_w_per_m_k": 0.763, "along_x_y_and_z_at_300_k_w_per_m_k": [0.776, 0.823, 0.691], "by_temperature_w_per_m_k": {"100 K": 0.389, "150 K": 0.534, "200 K": 0.636, "250 K": 0.709, "300 K": 0.763, "400 K": 0.836, "500 K": 0.88, "600 K": 0.908}}, "dielectric_response": {"method": "Perturbation theory in r²SCAN+rVV10 by our DFT code, on a shifted 2×2×2 mesh, with the ions' part from the harmonic modes at Γ. One soft mode can dominate that part in a cell.", "known_error": "These weren't themselves checked against measurements. In 356 oxide cells both constants were a median 2% above those of a method in VASP, whose static constant erred by about 25% against measured oxides. That one was 1.6 to 1.8 times too high for five of nine films with much La or Zr, and only 0.4 to 0.6 of the four highest measured constants, those of Nb₂O₅, SrTa₂O₆, LaLuO₃ and a bismuth borate.", "electronic_dielectric_constant": 3.15, "static_dielectric_constant": 10.9, "mean_born_charges_e": {"Al": 2.82, "La": 4.11, "O": -1.95, "Si": 3.38, "Ti": 4.14}}, "run_times": ["r²SCAN+rVV10 relaxation, perturbation theory with a field and Allen–Feldman sums in our DFT code (100 atoms): 474 s on 16 vCPUs (AMD EPYC)."]}